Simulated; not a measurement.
{"formula": "La4PdGa", "space_group": "C2/c", "property": "orbital make-up of the electronic states", "method": {"name": "r²SCAN, with Löwdin's projections of the states", "program": "our DFT code", "known_error": "In our tests on 61 crystals, our DFT code and VASP agreed within 0.05 eV on a centre and 1 point on a share nine times in ten, but another choice of orbitals often changes a share by 10 to 60% of itself, and typically moves a centre by 0.1 eV, or by 0.3 for an early metal's d and 0.7 for a metal's p."}, "notes": ["Our DFT code projects the states on free atoms' orbitals, made orthogonal by Löwdin's method, and our own script averages over energy, so counts and shares are approximate.", "A shell's centre is the mean energy of the middle 80% of its filled states, over all its element's atoms, and its marks are the means around their 10% and 90% points. Its count includes its share of the bonds, so a formally empty shell has one too.", "Energies are from the Fermi level, and states are counted down to −12 eV, or −17 for La 5d, Ga 4s and Ga 4p. A shell may have gaps between its marks, so its centre is a mean and needn't be a level. Weight in a distant band can pull a mark far out, and the centre too.", "Densities of states are of both spins, and are converged to about 5%, except beside narrow peaks and in dips. Those at the Fermi level are averaged over about 0.1 eV, so beside a steep edge they take in its tail.", "The rest of the states lies in shells that aren't named, such as most elements' outer s, or in no orbital, as between the atoms. Most metals' empty p shells aren't projected on, so their neighbours' counts and shares take in part of that weight.", "The d shell of La is wide enough to take in part of the neighbours' states, so its weight in the filled states and at the Fermi level can be too high.", "The f shell of La is empty in the free atom, so its count is mixed in from other states, and its weight in the filled states and at the Fermi level depends much on the projection."], "values": {"filled_shells": {"La 5d": {"electrons_per_atom": 2.2, "centre_eV": -1.32, "lower_mark_eV": -4.2, "upper_mark_eV": -0.2}, "La 4f": {"electrons_per_atom": 0.1, "centre_eV": -1.14, "lower_mark_eV": -3.7, "upper_mark_eV": -0.1}, "Pd 4d": {"electrons_per_atom": 9.2, "centre_eV": -3.52, "lower_mark_eV": -4.0, "upper_mark_eV": -2.7}, "Ga 4s": {"electrons_per_atom": 1.2, "centre_eV": -5.83, "lower_mark_eV": -6.1, "upper_mark_eV": -4.9}, "Ga 4p": {"electrons_per_atom": 2.1, "centre_eV": -1.27, "lower_mark_eV": -2.1, "upper_mark_eV": -0.4}}, "states_at_the_fermi_level_per_eV_per_atom": 0.88, "mean_states_per_eV_per_atom_in_ranges_from_the_fermi_level": {"−1.5 to 0 eV": 0.98, "−0.3 to 0 eV": 1.0, "0 to 0.3 eV": 0.92, "0 to 1.5 eV": 1.29}, "shares_at_the_fermi_level_percent": {"La 5d": 69, "Ga 4p": 8, "La 4f": 8, "Pd 4d": 3, "Ga 4s": 1, "the rest": 12}, "states_at_the_fermi_level_per_eV_per_atom_of_its_element": {"La 5d": 0.9, "La 4f": 0.1, "Pd 4d": 0.15, "Ga 4s": 0.029, "Ga 4p": 0.45}}, "structure": {"cell": {"a": 8.928, "b": 14.421, "c": 6.107, "beta": 116.69}, "sites": [["La", "8f", 0.1204, 0.1956, 0.0791], ["La", "8f", 0.2066, 0.4271, 0.3303], ["Pd", "4e", 0, 0.9979, 0.25], ["Ga", "4e", 0, 0.6184, 0.25]], "relaxed_in": "r²SCAN", "starting_structure": "a calculated one from the Alexandria database"}, "ground_state": {"method": "r²SCAN", "program": "our DFT code", "energy_above_hull_meV_per_atom": 58, "magnetic_order": "none"}, "notes_on_the_results": {"notes": ["Within 1.5 eV of the Fermi level the density of states, per eV and atom and averaged over about 0.1 eV, is highest (1.72) at +1.20 eV. Within 1.5 eV of the Fermi level it is lowest (0.82) at −0.80 eV."]}, "run_times": {"this_property": ["Our DFT code, r²SCAN single point with density of states (12 atoms, 7×7×7 k-mesh, 12×12×12 k-mesh for the density of states): 1.8 min on 16 vCPUs (AMD EPYC)."]}}